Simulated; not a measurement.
{"title": "Selective deposition: binding and first reactions of Ru(dmbd)(CO)₃ [tricarbonyl(2,3-dimethylbutadiene)ruthenium] on bare WC(0001), ending in W", "notation": "A star marks what is bound to the surface. dmbd is 2,3-dimethylbutadiene and CO is carbonyl.", "series": [{"series": "Selective deposition: Ru(dmbd)(CO)₃ [tricarbonyl(2,3-dimethylbutadiene)ruthenium] on each surface", "what_changes": "the surface"}, {"series": "Selective deposition: each precursor on bare WC(0001), ending in W", "what_changes": "the precursor"}], "method": {"slab": "The slab was cut from the bulk crystal, with 7 atomic layers, and W outermost on both sides. The lowest 3 are held at the bulk's places. For this record DFT relaxed all but the 36 held atoms of the slab's 84 (W₄₈C₃₆), in a periodic cell of 10.07 by 10.07 Å at 120° (0.88 nm²) that is 30 Å high.", "dft": "Plane-wave PAW DFT, with a cutoff of 540 eV (around which the plane waves fade out), a 3×3 mesh of k-points centred on Γ, Gaussian smearing of 0.2 eV and a dipole correction. Each gas is one molecule in a box, at the same cutoff. Structures were converged on r²SCAN+rVV10's own forces, to 0.03 eV/Å unless a doubt says otherwise, by our optimiser, in which a learned potential only chooses the next point. Each energy is then a single point with a search for lower electronic states, magnetic ones included. The values in optB88-vdW, rev-vdW-DF2 and RPBE are such single points on r²SCAN+rVV10's structures, and not those methods' own minima or saddles. RPBE has no dispersion term, so can put a state that dispersion binds, as it does a large adsorbed molecule, far too high.", "search_for_poses": "Poses of the whole molecule were proposed by the learned potential PET-MAD-S 1.6.0 and another learned potential, from 240 starts and by brief heating. DFT relaxed 6 of the lowest. The bound state is the lowest that stayed whole, of those and of the reactions' own starts, and a lower one may exist.", "search_for_reactions": "The sorts of reaction were chosen by rule, from the molecule's groups and the face's sites. Each was searched with the potential PET-MAD (PET-MAD-S 1.6, learned from r²SCAN without spin), with D3(BJ) added, from many docked starts at a few sites of each kind and from the lowest poses, by climbing from half-made bonds and by driving them. DFT followed the likeliest paths of the likeliest sorts, going by their tops and by how firmly their products are held. A product is its own path's, and a lower one may lie at another site. A saddle has a negative curvature in DFT, and was followed down on both sides. No barrier was searched for between the gas, the bound state and a path's own start. A lower path, or another reaction altogether, may exist.", "warnings": "The optimiser's points go through the program's interface for dynamics, which can warn of a trajectory's energy whenever the search jumps to an unrelated structure. A real change of electronic state at a given structure shows against its single point, and is then listed as a doubt.", "states": "All of these are r²SCAN+rVV10's, unless a key names another method. An atom's number is its place in the cell, and a bonded neighbour is any atom within about 1.3 times the sum of the covalent radii, which at a saddle can be a mere contact. Energies count from the surface before the step, with any arriving gas far away. An imaginary wavenumber is from DFT's curvature along a direction that the optimiser's model gave, so its size is a lower limit. Where a molecule has no bound empty level, its LUMO is a state of its box. A d band's centre is taken from 10 eV below the Fermi level to 5 eV above. The dipole is the whole cell's, and is positive where its positive end is on top. Lists of vibrations hold the other atoms still, and so can give a smaller imaginary one. Positions are those of the molecule and the atoms that hold it, with the vacuum along +z."}, "known_errors": ["This method's transition states missed our check against measurements: r²SCAN+rVV10 put 18 of 19, mostly of small molecules on silicon and metals, lower against the gas than experiments do, and was off by 0.38 eV on average (76% of their mean size, or 3.7 decades in a rate at 250 °C), and rev-vdW-DF2 by 0.30 eV (59%). A second check judged r²SCAN+rVV10's mean errors by pass marks that we fixed beforehand. Its measurements are mostly of small molecules, and its desorptions mostly of weakly bound ones, near 200 K. The 55 free-energy barriers to desorption from metals were 22% off, mostly too high, which passes, but is no better than guessing one value for all (rev-vdW-DF2 was 30% off, mostly too low, and misses). Without Au and Ag r²SCAN+rVV10's error is 32%, which would miss. The 31 on bare oxides and graphite were 18% off, which passes (rev-vdW-DF2 was 29% off, and misses). The 20 prefactors of desorption were 1.5 decades off, mostly too high, which only just passes, but is no better than guessing one value for all. The 16 free-energy barriers to a first reaction on metals were 26% off, mostly too low, which misses (rev-vdW-DF2 was 26% off, mostly too low, and misses). The 14 free-energy barriers to a layer's decomposition on metals were 51% off, mostly too high, which misses, and is no better than guessing one value for all (rev-vdW-DF2 was 50% off, and misses). The worst was four times too high, in a perfect layer that left its fragments no free site, and 3 more layers gave no value. The 10 chances that a precursor reacts at a collision were 4.2 decades off, too high in 8, which misses, and is no better than guessing one value for all (rev-vdW-DF2 was 4.0 decades off, too high in 8, and misses). About half of those references are our estimates from the dose that saturates a face, whereas the calculation is for its best site. The 12 chances that H₂ or CH₄ reacts at a collision with a metal were 1.6 decades off, too high in 12, which passes (rev-vdW-DF2 was 1.0 decades off, too high in 10, and passes). The 43 full layers' densities were 27% off, which misses. On metals the outcome was right for 42 of 43 molecules that react on heating, and 18 of 27 that leave whole, which misses. Another 5 of its slowest cases hadn't ended. No rate was checked for a precursor of Mo, Ru or Hf, on a native oxide, or for any precursor on a layer.", "In r²SCAN+rVV10, 39 bound states moved by 0.02 eV on average (1% of the binding), and by 0.2 eV at most. The tops of 34 fastest reactions moved by 0.11 eV (11% of the barrier): four were lower by 0.1 to 0.5 eV, and three were higher, the worst by 0.8 and 1.2 eV. Once a slower reaction's top fell by 0.5 eV, which made it the fastest. Both searches share their potentials and their rules for sites, so they can miss the same path.", "Outside the rates, energies are electronic ones, extrapolated to no smearing, with no zero-point, thermal or entropy terms and no spin–orbit coupling. They hold for this slab and coverage, and the slab's size wasn't varied for this case.", "The face is one ideal slab, without steps, defects or impurities other than any that its description names, and it carries one such molecule in each cell.", "These are calculated steps on ideal slabs, and no forecast of whether or where a film grows, even where the methods agree. A rule that we built on such steps called 22 of 50 published cases of selective deposition rightly (44%), where always saying “no selectivity” gets 25."], "binding": {"value": {"quantity": "adsorption energy, which is negative where it binds. With its sign turned it's the barrier to desorption, if none lies in the way of adsorption", "eV": {"r²SCAN+rVV10": -5.62, "optB88-vdW": -4.99, "rev-vdW-DF2": -5.17, "RPBE": -2.49}, "agreement": "The slab's 3 methods with dispersion agree on the sign, and span 0.63 eV, or 11% of r²SCAN+rVV10's value. RPBE, without dispersion, has the same sign as r²SCAN+rVV10."}, "relaxed_poses_above_the_lowest_in_r²SCAN+rVV10_eV": "0.00, 0.00, 0.00, 0.07, 0.07, 0.61. These are the relaxations' own energies, before any search for a lower magnetic state.", "held_by": "8 bonds between its C and the face's W and 3 bonds between its O and the face's W", "shortest_distances_Å": {"its C to the face's W": 2.15, "its O to the face's W": 2.16}, "its_most_stretched_bond": "C–O, by 10%", "states": {"the surface alone": {"bonded_neighbours_Å": {"W73": "C71 2.16, C61 2.16, C70 2.16", "W84": "C72 2.16, C69 2.16, C70 2.16"}, "bader_charges_e": {"W73": 0.72, "W84": 0.72}, "work_function_eV": 5.17, "d_band_centres_from_the_fermi_level_eV": {"W73": -0.37, "W84": -0.37}, "dipole_e_Å": -0.01}, "the free molecule": {"bonded_neighbours_Å": {"Ru85": "C104 1.91, C102 1.91, C106 1.91, C91 2.20, C86 2.20, C89 2.21, C87 2.21", "C102": "O103 1.15, Ru85 1.91", "C104": "O105 1.15, Ru85 1.91"}, "bader_charges_e": {"Ru85": 0.87, "C102": 0.99, "C104": 0.99}, "homo_lumo_gap_eV": {"r²SCAN+rVV10": 4.22}}, "the bound molecule": {"bonded_neighbours_Å": {"W73": "C102 2.15, C71 2.17, C70 2.20, C61 2.21, C104 2.47", "W84": "C69 2.18, C70 2.18, C72 2.19, C104 2.20, O105 2.18", "Ru85": "C104 1.99, C106 2.00, C102 2.06, C91 2.21, C86 2.23, C89 2.25, C87 2.26", "C102": "O103 1.26, Ru85 2.06, W73 2.15, W74 2.24", "C104": "O105 1.26, Ru85 1.99, W84 2.20, W76 2.33, W73 2.47"}, "bader_charges_e": {"W73": 1.16, "W84": 1.14, "Ru85": 0.58, "C102": 0.09, "C104": 0.09, "sum over the atoms from the gas": -2.71}, "work_function_eV": 3.88, "dipole_e_Å": 0.61}}, "vibrations": {"method": "r²SCAN+rVV10, harmonic, with imaginary wavenumbers written as negative", "moving_atoms": "C9H10O3Ru", "zero_point_energy_less_the_reactants_eV": -0.03, "wavenumbers_per_cm": [3208, 3202, 3149, 3147, 3117, 3113, 3094, 3088, 3017, 3017, 1512, 1503, 1496, 1488, 1467, 1461, 1434, 1404, 1398, 1390, 1378, 1368, 1360, 1294, 1206, 1045, 1036, 1010, 1006, 1001, 954, 944, 914, 837, 811, 737, 704, 611, 602, 593, 503, 481, 453, 446, 436, 433, 411, 388, 369, 366, 351, 344, 343, 323, 319, 291, 231, 221, 199, 190, 180, 155, 143, 132, 128, 113, 77, 67, 42]}, "positions_Å": "C61 -0.84 4.36 13.16; C69 -3.35 0.00 13.08; C70 -3.36 2.89 13.11; C71 -3.35 5.82 13.13; C72 -0.85 1.45 13.12; W73 -2.56 4.36 14.53; W74 -2.51 7.33 14.51; W76 0.03 2.85 14.51; W77 0.03 5.86 14.51; W79 2.55 4.34 14.52; W84 -2.54 1.43 14.51; Ru85 -0.84 4.36 16.76; C86 -0.35 5.84 18.35; C87 -1.41 5.02 18.85; C88 -2.72 5.58 19.29; C89 -1.18 3.61 18.85; C90 -2.23 2.66 19.34; C91 0.09 3.17 18.36; H92 -0.59 6.87 18.15; H93 0.68 5.63 18.60; H94 -2.81 6.62 18.99; H95 -3.57 5.03 18.89; H96 -2.78 5.53 20.38; H97 -3.20 2.84 18.90; H98 -2.33 2.78 20.43; H99 -1.95 1.63 19.14; H100 0.21 2.11 18.18; H101 1.01 3.69 18.62; C102 -2.18 5.78 16.09; O103 -2.53 6.88 16.62; C104 -1.66 2.67 16.10; O105 -2.25 1.70 16.65; C106 1.02 4.67 16.11; O107 2.16 4.53 16.65"}, "reactions": [{"sort": "scission of one of its C–H bonds", "equation": "Ru(dmbd)(CO)₃ → C₉H₉O₃Ru* + H*, by C–H scission", "reacting_bonds": {"where_the_path's_search_began": "at a C bonded to one C, two H and one Ru, with the molecule's H brought to a W atom bonded to three C and seven W, and its C to a W atom bonded to three C and seven W", "bonds_to_break": ["C86–H92"], "pairs_that_the_search_drew_together": ["H92–W73", "C86–W84"]}, "outcome": "One saddle was found on the path. The product has a lower form, which a learned potential found and DFT relaxed, and the way to it wasn't calculated. The reaction energy is that form's.", "doubts": ["Some of these results are doubtful; see the notes after them."], "values": [{"quantity": "barrier, from the bound molecule to the highest saddle", "eV": {"r²SCAN+rVV10": 0.89, "optB88-vdW": 0.93, "rev-vdW-DF2": 0.85, "RPBE": 1.13}, "agreement": "The slab's 3 methods with dispersion span 0.08 eV, or 9% of r²SCAN+rVV10's value."}, {"quantity": "energy of the highest saddle, from the reactants apart", "eV": {"r²SCAN+rVV10": -4.73, "optB88-vdW": -4.07, "rev-vdW-DF2": -4.32, "RPBE": -1.35}, "agreement": "The slab's 3 methods with dispersion agree on the sign, and span 0.66 eV, or 14% of r²SCAN+rVV10's value. RPBE, without dispersion, has the same sign as r²SCAN+rVV10."}, {"quantity": "reaction energy with all the products on the surface, from the reactants apart", "eV": {"r²SCAN+rVV10": -6.45, "optB88-vdW": -5.73, "rev-vdW-DF2": -5.96, "RPBE": -2.98}, "agreement": "The slab's 3 methods with dispersion agree on the sign, and span 0.72 eV, or 11% of r²SCAN+rVV10's value. RPBE, without dispersion, has the same sign as r²SCAN+rVV10."}], "notes": ["In the potential, 1 of the 7 paths that were found reached the product with no saddle."], "states": [{"state": "the path's start", "is": "a minimum", "energy_eV": -5.34, "lengths_Å": {"C86–H92": 1.14, "H92–W73": 5.33, "C86–W84": 2.32}, "bonded_neighbours_Å": {"W73": "C102 1.99, C71 2.14, C70 2.15, C61 2.20, C106 2.60", "W84": "C69 2.17, C72 2.20, C70 2.22, C86 2.32, C87 2.63", "C86": "H92 1.14, H93 1.16, C87 1.52, W80 2.31, W84 2.32, W81 2.43", "H92": "C86 1.14, W81 2.12"}, "bader_charges_e": {"W73": 1.21, "W84": 1.07, "C86": -0.53, "H92": -0.02, "sum over the atoms from the gas": -2.72}, "work_function_eV": 4.1, "dipole_e_Å": 0.5, "other_bonds_since_the_reactants": "W73–C102, W73–C106, W76–C102, W76–O103, W77–O103, W80–C86, W80–H93, W81–C86 and 5 more formed, and Ru85–C86 parted"}, {"state": "the saddle", "is": "a saddle", "energy_eV": -4.73, "lengths_Å": {"C86–H92": 1.64, "H92–W73": 4.83, "C86–W84": 2.25}, "imaginary_wavenumber_per_cm": 1025, "bonded_neighbours_Å": {"W73": "C102 2.00, C70 2.14, C71 2.15, C61 2.21, C106 2.57", "W84": "C69 2.16, C72 2.20, C70 2.25, C86 2.25, C87 2.67", "C86": "H93 1.17, C87 1.49, W84 2.25, W81 2.26, W80 2.27", "H92": "W81 1.82"}, "bader_charges_e": {"W73": 1.22, "W84": 1.1, "C86": -0.66, "H92": -0.17, "sum over the atoms from the gas": -2.97}, "work_function_eV": 4.22, "dipole_e_Å": 0.44, "other_bonds_since_the_reactants": "W73–C102, W73–C106, W76–C102, W76–O103, W77–O103, W80–C86, W80–H93, W81–C86 and 5 more formed, and Ru85–C86 parted"}, {"state": "the path's end", "is": "a minimum", "energy_eV": -5.88, "lengths_Å": {"C86–H92": 2.93, "H92–W73": 3.48, "C86–W84": 2.22}, "bonded_neighbours_Å": {"W73": "C102 2.00, C70 2.14, C71 2.15, C61 2.21, C106 2.57", "W84": "C69 2.16, C72 2.19, C86 2.22, C70 2.25, C87 2.65", "C86": "H93 1.18, C87 1.49, W81 2.19, W84 2.22, W80 2.26", "H92": "W74 2.01, W77 2.01, W81 2.02"}, "bader_charges_e": {"W73": 1.23, "W84": 1.14, "C86": -0.79, "H92": -0.48, "sum over the atoms from the gas": -3.44}, "work_function_eV": 4.29, "dipole_e_Å": 0.41, "other_bonds_since_the_reactants": "W73–C102, W73–C106, W74–H92, W76–C102, W76–O103, W77–H92, W77–O103, W80–C86 and 7 more formed, and Ru85–C86 parted"}, {"state": "the settled product", "bonded_neighbours_Å": {"W73": "H92 1.94, C61 2.15, C71 2.19, C70 2.20, C102 2.25", "W84": "C69 2.16, C70 2.18, C72 2.19, C86 2.26, C102 2.63, C87 2.66", "C86": "H93 1.15, C87 1.46, W80 2.13, W84 2.26, W81 2.31", "H92": "W73 1.94, W74 1.95, W77 2.00"}, "bader_charges_e": {"W73": 1.27, "W84": 1.13, "C86": -0.74, "H92": -0.54}, "work_function_eV": 4.29, "dipole_e_Å": 0.41}], "vibrations_at_its_top": {"method": "r²SCAN+rVV10, harmonic, with imaginary wavenumbers written as negative", "moving_atoms": "C9H10O3Ru", "zero_point_energy_less_the_reactants_eV": -0.26, "wavenumbers_per_cm": [3200, 3133, 3111, 3102, 3092, 3026, 3010, 2952, 2180, 2026, 1692, 1510, 1488, 1481, 1460, 1454, 1435, 1406, 1401, 1376, 1361, 1320, 1177, 1155, 1131, 1043, 1023, 1009, 998, 975, 921, 913, 777, 752, 675, 627, 596, 584, 544, 527, 500, 486, 473, 459, 447, 420, 418, 382, 367, 365, 356, 348, 288, 284, 272, 249, 241, 234, 220, 178, 170, 159, 141, 126, 104, 75, 60, 55, -1026]}, "positions_Å": {"the saddle": "C61 -0.84 4.37 13.14; C69 -3.34 0.01 13.13; C70 -3.37 2.89 13.13; C71 -3.39 5.86 13.06; C72 -0.84 1.46 13.12; W73 -2.62 4.41 14.45; W76 0.07 2.87 14.48; W77 0.04 5.78 14.52; W80 -2.49 -1.50 14.43; W81 -5.04 -0.03 14.51; W82 -5.07 2.91 14.51; W83 -5.07 5.87 14.49; W84 -2.50 1.38 14.56; Ru85 -3.23 3.11 16.78; C86 -3.35 -0.12 16.00; C87 -2.75 0.66 17.12; C88 -1.41 0.14 17.61; C89 -3.53 1.36 18.11; C90 -3.04 1.43 19.53; C91 -4.81 1.87 17.80; H92 -4.84 -0.78 16.16; H93 -3.00 -1.20 16.28; H94 -0.75 0.95 17.91; H95 -1.54 -0.53 18.46; H96 -0.90 -0.44 16.83; H97 -1.98 1.68 19.61; H98 -3.19 0.46 20.01; H99 -3.61 2.17 20.09; H100 -5.36 2.37 18.58; H101 -5.41 1.42 17.02; C102 -1.46 3.82 15.95; O103 -0.20 4.21 16.18; C104 -2.79 4.16 18.29; O105 -2.51 4.89 19.13; C106 -4.53 4.41 16.17; O107 -5.01 5.48 16.63", "the settled product": "C61 -0.83 4.34 13.13; C69 -3.34 -0.01 13.10; C70 -3.36 2.90 13.15; C71 -3.37 5.83 13.12; C72 -0.83 1.45 13.11; W73 -2.48 4.39 14.51; W74 -2.49 7.30 14.44; W76 0.03 2.88 14.52; W77 0.02 5.83 14.44; W80 -2.51 -1.51 14.44; W81 -5.04 0.01 14.47; W82 -5.08 2.93 14.52; W83 -5.07 5.85 14.51; W84 -2.52 1.42 14.51; Ru85 -3.35 3.01 16.79; C86 -3.26 -0.18 15.93; C87 -2.54 0.49 17.00; C88 -1.11 0.11 17.30; C89 -3.24 1.17 18.08; C90 -2.57 1.27 19.43; C91 -4.59 1.57 17.95; H92 -1.69 5.86 15.49; H93 -4.34 -0.28 16.32; H94 -0.69 -0.54 16.49; H95 -0.47 0.97 17.49; H96 -1.06 -0.55 18.17; H97 -1.55 1.64 19.37; H98 -2.55 0.28 19.90; H99 -3.14 1.94 20.08; H100 -5.07 1.98 18.83; H101 -5.27 1.11 17.24; C102 -1.50 3.20 16.16; O103 -0.36 3.05 16.65; C104 -3.01 4.06 18.33; O105 -2.76 4.80 19.17; C106 -4.63 4.37 16.15; O107 -5.03 5.48 16.62"}, "notes_on_the_results": {"doubts": ["Another proposed path, which might be lower, came to nothing in DFT. It reacted in another way first.", "In the saddle the molecule comes within 3.0 Å of its periodic image, so the values are those of a crowded layer."]}}, {"sort": "scission of its Ru–CO bond", "equation": "Ru(dmbd)(CO)₃ → Ru(dmbd)(CO)₂* + CO*", "reacting_bonds": {"where_the_path's_search_began": "over one W atom", "bonds_to_break": ["Ru85–C104"], "pairs_that_the_search_drew_together": ["Ru85–W75", "C104–W75"]}, "outcome": "One saddle was found on the path. The product has a lower form, which a learned potential found and DFT relaxed, and the way to it wasn't calculated. The reaction energy is that form's.", "doubts": ["Some of these results are doubtful; see the notes after them."], "values": [{"quantity": "barrier, from the bound molecule to the highest saddle", "eV": {"r²SCAN+rVV10": 0.84, "optB88-vdW": 0.69, "rev-vdW-DF2": 0.73, "RPBE": 0.82}, "agreement": "The slab's 3 methods with dispersion span 0.15 eV, or 18% of r²SCAN+rVV10's value."}, {"quantity": "energy of the highest saddle, from the reactants apart", "eV": {"r²SCAN+rVV10": -4.78, "optB88-vdW": -4.3, "rev-vdW-DF2": -4.44, "RPBE": -1.67}, "agreement": "The slab's 3 methods with dispersion agree on the sign, and span 0.48 eV, or 10% of r²SCAN+rVV10's value. RPBE, without dispersion, has the same sign as r²SCAN+rVV10."}, {"quantity": "reaction energy with all the products on the surface, from the reactants apart", "eV": {"r²SCAN+rVV10": -5.33, "optB88-vdW": -4.82, "rev-vdW-DF2": -4.94, "RPBE": -2.26}, "agreement": "The slab's 3 methods with dispersion agree on the sign, and span 0.51 eV, or 10% of r²SCAN+rVV10's value. RPBE, without dispersion, has the same sign as r²SCAN+rVV10."}], "notes": ["In the potential, 2 of the 14 paths that were found reached the product with no saddle."], "states": [{"state": "the saddle", "is": "a saddle", "energy_eV": -4.78, "lengths_Å": {"Ru85–C104": 2.74, "Ru85–W75": 2.66, "C104–W75": 2.02}, "imaginary_wavenumber_per_cm": 46, "bonded_neighbours_Å": {"W75": "C104 2.02, C68 2.15, C72 2.19, C63 2.25, C102 2.26", "Ru85": "C106 2.03, C102 2.06, C86 2.19, C87 2.20, C89 2.24, C91 2.29", "C104": "O105 1.22, W75 2.02, W83 2.23"}, "bader_charges_e": {"W75": 1.32, "Ru85": 0.42, "C104": 0.21, "sum over the atoms from the gas": -2.94}, "work_function_eV": 4.09, "dipole_e_Å": 0.51, "other_bonds_since_the_reactants": "W75–C102, W76–C102, W76–C106, W78–C106, W79–C106, W79–O107, W83–C104, W83–O105 and 2 more formed"}, {"state": "the settled product", "bonded_neighbours_Å": {"W75": "C72 2.12, C102 2.16, C68 2.19, C63 2.19", "Ru85": "C106 1.99, C102 2.04, C86 2.20, C89 2.21, C87 2.22, C91 2.23", "C104": "O105 1.21, W83 2.00, W80 2.28"}, "bader_charges_e": {"W75": 1.13, "Ru85": 0.37, "C104": 0.3}, "work_function_eV": 4.15, "dipole_e_Å": 0.48}], "notes_on_the_results": {"doubts": ["By the path's start, W76–C106, W78–C106 and W79–C106 formed, and Ru85–C106 parted too. The energies include that.", "Another proposed path, which might be lower, came to nothing in DFT. The path has a hump, at which no saddle was found."]}}], "other_sorts_that_were_searched": [{"sort": "scission of its Ru–dmbd bond", "equation": "Ru(dmbd)(CO)₃ → Ru(CO)₃* + dmbd*", "outcome": "The potential ranked it behind those above, so DFT didn't follow it."}], "rates": {"about": "Rates are by transition-state theory, from each named method's energies on r²SCAN+rVV10's structures, with a value for each temperature. The spread is the range of the methods' logarithms. rev-vdW-DF2 and optB88-vdW are close kin, so their agreement shows little. Gases are ideal, with their translation, rigid rotation, symmetry number and spin. Calculated vibrations are r²SCAN+rVV10's harmonic ones, of the whole molecule and of the surface's light atoms that it engages. A small imaginary one counts as real, and any under 50 cm⁻¹ is raised to that. Estimated vibrations come from a rule of ours, which turns a gas's rigid motions into soft vibrations and is fitted to calculated ones, so their prefactors are only typical ones. On 919 calculated states, most of them outside that fit, it misses the free energy's thermal part by 12% on average (about 13-fold in a rate at 280 °C), and by far more with bulky ligands, so it's shifted to match a like calculated state where there is one. Every site is taken to cover 0.2 nm², to match the calculated one, to ignore its neighbours and to trap each molecule that strikes it while it's empty. Desorption follows from that by detailed balance. “At once” marks a constant over kT/h, about 10¹³ s⁻¹, where this theory fails and no spread is given. A reaction's rate is how fast an unreacted site is converted for good, if that were its only reaction. A product can fall back until its by-product leaves, or until a further step uses it up, which is assumed to take a second. Only the time that a site spends unreacted is counted, so a rate can exceed that step's. An H atom that splits off an arriving molecule on a metal is assumed not to return. The rate includes the wait for a molecule, so it can't exceed the collisions, and methods that all reach that limit may still differ on the barrier. Tunnelling, other conformers and a weakly bound molecule's free gliding are left out, so the spread isn't the whole error. These are single steps on an ideal face, and not rates of growth.", "celsius": [150, 250, 350, 450], "gas_pressure_Pa": 10, "log10_collisions_with_a_site_per_second": [4.2, 4.1, 4.1, 4.1], "the_whole_molecule": {"vibrations": "calculated", "entropy_of_adsorption_J_per_mol_K_at_250_C_and_1_bar": -264, "desorption": {"log10_prefactor_per_second_at_250_C": 21.7, "arrhenius_activation_energy_eV_at_250_C": {"r²SCAN+rVV10": 5.61, "rev-vdW-DF2": 5.16, "optB88-vdW": 4.98}, "log10_rate_constant_per_second": {"r²SCAN+rVV10": [-45.1, -32.3, -23.6, -17.4], "rev-vdW-DF2": [-39.7, -28.0, -20.0, -14.3], "optB88-vdW": [-37.6, -26.3, -18.6, -13.1], "spread": [7.5, 6.0, 5.0, 4.3]}}, "log10_share_of_sites_taken_if_it_did_not_react": {"r²SCAN+rVV10": [0.0, 0.0, 0.0, 0.0], "rev-vdW-DF2": [0.0, 0.0, 0.0, 0.0], "optB88-vdW": [0.0, 0.0, 0.0, 0.0], "spread": [0.0, 0.0, 0.0, 0.0]}}, "reactions": [{"equation": "Ru(dmbd)(CO)₃ → C₉H₉O₃Ru* + H*, by C–H scission", "vibrations": "calculated and estimated", "over_its_transition_state_from_the_bound_molecule": {"log10_prefactor_per_second_at_250_C": 13.3, "arrhenius_activation_energy_eV_at_250_C": {"r²SCAN+rVV10": 0.7, "rev-vdW-DF2": 0.66, "optB88-vdW": 0.73}, "log10_rate_constant_per_second": {"r²SCAN+rVV10": [4.9, 6.5, 7.6, 8.4], "rev-vdW-DF2": [5.5, 6.9, 8.0, 8.7], "optB88-vdW": [4.5, 6.2, 7.3, 8.2], "spread": [1.0, 0.7, 0.7, 0.5]}}, "log10_reverse_rate_constant_per_second": {"r²SCAN+rVV10": [-6.5, -2.9, -0.5, 1.3], "rev-vdW-DF2": [-5.6, -2.1, 0.2, 1.9], "optB88-vdW": [-5.8, -2.3, 0.1, 1.8], "spread": [0.9, 0.8, 0.7, 0.6]}, "log10_chance_that_a_colliding_molecule_reacts_before_it_leaves": {"r²SCAN+rVV10": [0.0, 0.0, 0.0, 0.0], "rev-vdW-DF2": [0.0, 0.0, 0.0, 0.0], "optB88-vdW": [0.0, 0.0, 0.0, 0.0], "spread": [0.0, 0.0, 0.0, 0.0]}}, {"equation": "Ru(dmbd)(CO)₃ → Ru(dmbd)(CO)₂* + CO*", "note": "By r²SCAN+rVV10 at 150 °C its product mostly falls back, so its rate rests on the assumed further step, and would be higher if that is quicker, as when its parts move apart on the metal or one of them desorbs.", "vibrations": "calculated", "over_its_transition_state_from_the_bound_molecule": {"log10_prefactor_per_second_at_250_C": 13.2, "log10_rate_constant_per_second": {"r²SCAN+rVV10": [3.5, 5.3, 6.6, 7.5], "rev-vdW-DF2": [4.8, 6.4, 7.5, 8.3], "optB88-vdW": [5.2, 6.7, 7.8, 8.5], "spread": [1.7, 1.4, 1.2, 1.0]}}}]}, "run_times": ["placing of the adsorbate's starts, by geometry alone: 5 s on 4 vCPUs (AMD EPYC).", "relaxations with a learned potential, and not DFT, 2 runs (107 atoms): 1 to 54 s each on one shared H100.", "anneals by molecular dynamics, and relaxations with a learned potential, and not DFT, 3 runs (107 atoms): 58 to 73 s each on one shared H100.", "search for poses with the learned potential PET-MAD-S 1.6.0 and D3 (107 atoms): 907 s on 16 vCPUs (Intel Xeon).", "r²SCAN+rVV10 relaxation, with the learned potential PET-MAD choosing the steps, 9 runs (84 to 107 atoms): 102 to 1,628 s each on 16 vCPUs (AMD EPYC, Intel Xeon).", "r²SCAN+rVV10 single point, with a search for lower electronic states, 10 runs (84 to 107 atoms): 557 to 2,729 s each on 16 vCPUs (AMD EPYC, Intel Xeon).", "r²SCAN+rVV10 relaxation of a molecule in the DFT code, with the learned potential PET-MAD choosing the steps (23 atoms): 43 s on 16 vCPUs (AMD EPYC).", "r²SCAN+rVV10 single point of a molecule in the DFT code, with a search for lower electronic states (23 atoms): 45 s on 16 vCPUs (AMD EPYC).", "search for the step's paths with the learned potential PET-MAD and D3(BJ), 3 runs (107 atoms): 3,207 to 8,694 s each on 16 vCPUs (AMD EPYC, Intel Xeon).", "r²SCAN+rVV10 search for saddles and their ends in the DFT code, with the learned potential PET-MAD choosing the steps, 2 runs (107 atoms): 1,517 to 11,428 s each on 32 vCPUs (AMD EPYC, Intel Xeon).", "rev-vdW-DF2 single point, with a search for lower electronic states, 4 runs (84 to 107 atoms): 389 to 1,066 s each on 16 vCPUs (AMD EPYC, Intel Xeon).", "optB88-vdW single point, with a search for lower electronic states, 4 runs (84 to 107 atoms): 481 to 1,470 s each on 16 vCPUs (Intel Xeon).", "RPBE single point, with a search for lower electronic states, 4 runs (84 to 107 atoms): 274 to 1,444 s each on 16 vCPUs (AMD EPYC, Intel Xeon).", "rev-vdW-DF2 single point of a molecule in the DFT code, with a search for lower electronic states (23 atoms): 19 s on 16 vCPUs (AMD EPYC).", "optB88-vdW single point of a molecule in the DFT code, with a search for lower electronic states (23 atoms): 19 s on 16 vCPUs (AMD EPYC).", "RPBE single point of a molecule in the DFT code, with a search for lower electronic states (23 atoms): 17 s on 16 vCPUs (AMD EPYC).", "rev-vdW-DF2 single points on 3 structures in the DFT code, with a search for lower electronic states, 2 runs (107 atoms): 1,992 to 3,327 s each on 16 vCPUs (AMD EPYC, Intel Xeon).", "optB88-vdW single points on 3 structures in the DFT code, with a search for lower electronic states, 2 runs (107 atoms): 647 to 3,159 s each on 16 vCPUs (AMD EPYC, Intel Xeon).", "RPBE single points on 3 structures in the DFT code, with a search for lower electronic states, 2 runs (107 atoms): 1,841 to 2,506 s each on 16 vCPUs (AMD EPYC, Intel Xeon).", "r²SCAN+rVV10 force constants by finite differences in the DFT code, 9 runs (23 to 107 atoms): 676 to 9,486 s each on 16 vCPUs (AMD EPYC, Intel Xeon)."]}